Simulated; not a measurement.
{"material": "amorphous SiO₂/largely crystalline HfO₂ with an oxide layer of 50% Al and 50% W", "family": "dipole layers between amorphous silica and largely crystalline hafnia", "design": {"dopant": "Al", "codopant": "W", "share": 50}, "added_cations_1e14_per_cm2": {"Al": 3.63, "W": 3.63}, "method": "Learned potentials made this structure. NEP89 quenched the two films, and PET-MAD relaxed them, and then, with every mass set to 25 u, melted the middle of the stack at 5000 K, held it at 3200 K for 4.5 ps, cooled it to 1400 K in 9 ps and then to 100 K, and relaxed it. r²SCAN at 500 eV (PAW, Γ point, dipole correction) then relaxed it for up to 12 steps, towards 0.12 eV/Å. Atoms tagged 0 stayed where the potentials put them, and those tagged 2 moved as one body. The undoped stacks' and crystalline oxides' values were calculated beforehand in the DFT code, with the same PAW files. A threshold shift is the vacuum step of a blank, which is the same stack with a layer of HfO₂, less this stack's.", "check_against_measurements": "This method missed its check: for six elements, differences between mean shifts were 0.32 V off, where 0.25 was allowed and predicting no change gives 0.44. That supports a large change's direction, and not its size. The other quantities are unchecked. Measured with Al alone, in other stacks: +40 mV for each 10¹⁴/cm² (Suarez-Segovia et al., IEEE Electron Device Letters), and +0.12 V for 0.56 nm of its oxide (Zheng et al., IEEE Transactions on Electron Devices, 2022). No measured shift was compared for W.", "limits": "There is no silicon channel, gate metal or fixed charge, and the layer was put at the interface by hand. The potentials have no explicit long-range electrostatics. PET-MAD's energies favour large dipoles more than r²SCAN's do, so it probably exaggerates differences between layers. The slab's free faces can set its gap. The melt's height is fixed by an assumed volume for each oxide, which the added thickness mostly repeats.", "note": "This is one small glass. Its step scatters from glass to glass by 0.6 to 1.2 V, depending on the layer, so only the mean of many is a prediction. A state's shares are as the DFT code divides it among the atoms, and another division would give other shares.", "zero_of_the_shifts": "The blank only adds HfO₂ to HfO₂, which should shift nothing, yet its vacuum step lies 0.26 ± 0.05 V from that of the stack with no layer, for an unknown cause. So the zero of these shifts is unsure by about that much, and those from the blank were mostly more negative than the measured ones.", "threshold_shift_of_all_cells_V": {"mean": 0.095, "standard_error": 0.073, "cells": 124, "mean_from_the_stack_with_no_layer": 0.362}, "left_out_of_the_mean_because": "the gap was under 0.2 eV", "r2SCAN": {"vacuum_step_hafnia_less_silica_eV": -3.369, "slab_gap_eV": 0.114, "highest_filled_state_shares": {"Si": 0.06, "O": 0.94, "Hf": 0.0, "W": 0.0, "Al": 0.0}, "lowest_empty_state_shares": {"Si": 0.0, "O": 0.4, "Hf": 0.05, "W": 0.54, "Al": 0.01}, "threshold_shift_V": 1.861, "largest_force_left_eV_per_angstrom": 0.087, "dopants": {"Al": {"effective_coordination_number": 4.03, "oxygen_bond_angstrom": 1.777, "share_of_its_oxygens_on_Si": 0.25, "share_of_its_oxygens_on_Hf": 0.5}, "W": {"effective_coordination_number": 4.04, "oxygen_bond_angstrom": 1.797, "share_of_its_oxygens_on_Si": 0.18, "share_of_its_oxygens_on_Hf": 0.29}}, "Si_O_Si_bridges": 43, "oxygens_on_one_Si": 10, "O_O_bonds": 0}, "structure_from_the_learned_potentials": {"cell_angstrom": [10.5, 10.5, 30.0], "elements": "Si O O O O O O Si O Si O O Si O Si Si O O O O O O O Si O Si Si Si O Si O O Si O Si O O O Si Si O O O O O O Si Si O O O O O O Si Si O O O O O Si Si O O O O Si O Si O Si O Hf Hf O Hf Hf Hf O O Hf Hf O O Hf Hf O Hf O O O O O O O Hf O Hf Hf O O O Hf O O O O O O Hf O O Hf O O O Hf O O O Hf O O O Hf O Hf O O O O O O O Hf Hf O Hf Hf O O O O W O W Al O O O O O W O Al O W O O Al O O O O O O O O Al", "tags": "00010101010100010110011010101001110000010110100111100011001011001011111012222121222122121121212221111221221122111111122222211221112121211221211111111111111111111111111111", "positions_angstrom": [[4.192, 7.309, 6.464], [10.113, 2.678, 7.14], [5.676, 0.878, 5.342], [3.152, 4.436, 12.83], [7.445, 2.252, 6.848], [2.972, 10.011, 11.163], [2.158, 2.069, 6.619], [4.613, 9.68, 11.224], [2.629, 6.923, 6.237], [1.761, 4.125, 12.055], [1.363, 6.406, 8.565], [1.354, 8.055, 10.584], [7.486, 5.762, 8.799], [6.693, 7.176, 8.686], [5.198, 10.013, 6.162], [9.005, 0.19, 9.893], [8.448, 8.192, 6.598], [7.405, 4.968, 10.185], [9.724, 6.596, 10.74], [10.499, 6.681, 6.197], [5.989, 3.708, 5.475], [4.158, 3.15, 9.968], [0.14, 10.385, 10.224], [3.377, 1.341, 7.415], [4.946, 8.578, 12.4], [1.363, 6.176, 6.937], [7.058, 1.013, 12.001], [5.959, 2.256, 6.225], [3.674, 7.552, 17.246], [1.162, 3.162, 7.301], [6.44, 9.789, 7.183], [7.261, 7.132, 11.959], [0.848, 6.56, 10.156], [8.246, 0.112, 11.332], [8.837, 1.728, 7.445], [5.156, 6.067, 6.105], [8.263, 9.516, 9.001], [6.666, 4.734, 7.845], [5.213, 7.354, 9.302], [8.706, 6.374, 12.0], [4.788, 8.552, 5.558], [5.757, 4.103, 12.202], [5.016, 6.507, 10.67], [4.737, 2.256, 7.325], [5.56, 0.466, 11.625], [1.644, 3.34, 8.856], [6.424, 5.077, 6.251], [7.144, 3.995, 11.451], [9.734, 8.707, 14.745], [1.902, 2.689, 11.264], [7.307, 1.159, 13.619], [8.926, 6.031, 8.115], [8.643, 1.626, 9.053], [3.774, 10.405, 6.831], [4.677, 4.634, 13.28], [5.592, 7.12, 12.12], [4.245, 7.67, 8.062], [7.83, 5.786, 5.75], [5.156, 8.931, 9.905], [1.404, 4.589, 6.614], [8.698, 3.283, 14.508], [0.859, 8.207, 20.027], [8.938, 6.659, 6.605], [8.978, 0.225, 6.833], [7.398, 2.442, 11.302], [2.813, 1.052, 8.912], [1.517, 5.37, 10.996], [2.716, 2.54, 9.808], [4.896, 3.909, 14.698], [1.371, 9.606, 11.036], [5.056, 6.218, 13.336], [8.029, 9.513, 7.391], [6.13, 7.358, 18.967], [9.511, 1.497, 24.231], [4.263, 9.33, 23.13], [0.764, 7.891, 24.654], [6.012, 1.495, 24.231], [0.889, 2.946, 19.168], [9.511, 6.746, 24.23], [0.49, 3.568, 17.352], [2.513, 8.214, 22.837], [7.761, 9.333, 23.133], [2.512, 6.743, 24.227], [0.942, 7.33, 16.176], [0.759, 5.451, 24.596], [0.762, 4.08, 23.128], [9.542, 5.807, 20.499], [7.757, 5.453, 24.603], [2.434, 0.298, 20.448], [0.886, 1.523, 20.808], [7.763, 2.645, 24.657], [9.505, 2.271, 19.29], [6.012, 2.966, 22.842], [4.076, 6.821, 20.219], [7.763, 7.894, 24.658], [4.261, 7.892, 24.656], [7.761, 4.083, 23.131], [7.24, 7.246, 14.894], [7.988, 8.472, 19.189], [6.074, 0.473, 20.584], [7.664, 9.605, 21.005], [2.512, 2.963, 22.836], [4.26, 2.642, 24.656], [4.463, 8.481, 18.976], [7.757, 0.204, 24.606], [9.5, 0.244, 22.646], [4.126, 1.54, 20.438], [6.01, 4.453, 19.025], [0.764, 2.642, 24.655], [2.508, 0.239, 22.645], [2.559, 5.506, 20.542], [8.485, 7.792, 17.166], [4.342, 4.385, 21.017], [2.66, 0.858, 16.738], [9.365, 5.414, 15.726], [0.591, 9.529, 20.989], [9.036, 4.88, 18.722], [0.763, 9.33, 23.129], [9.511, 8.218, 22.842], [6.007, 0.243, 22.646], [0.759, 0.201, 24.598], [4.262, 4.081, 23.129], [2.509, 5.489, 22.644], [6.236, 9.822, 18.818], [7.808, 4.42, 20.952], [6.012, 6.743, 24.23], [6.006, 5.492, 22.644], [6.042, 5.882, 20.463], [6.137, 1.83, 18.861], [1.052, 6.916, 21.0], [4.262, 0.2, 24.601], [2.196, 8.888, 19.316], [6.013, 8.216, 22.842], [7.65, 1.722, 20.826], [9.5, 5.493, 22.645], [4.463, 3.131, 19.225], [9.438, 0.655, 20.556], [9.512, 2.967, 22.842], [2.512, 1.494, 24.228], [7.737, 3.188, 19.258], [4.262, 5.45, 24.6], [9.137, 10.092, 18.965], [7.86, 6.935, 20.647], [0.66, 4.364, 20.811], [1.02, 8.923, 14.267], [4.177, 10.259, 17.531], [8.812, 7.234, 15.509], [3.654, 3.424, 15.779], [8.386, 4.728, 12.324], [0.886, 9.773, 12.653], [2.585, 2.139, 15.331], [6.63, 0.899, 16.195], [1.945, 1.231, 18.574], [8.01, 1.788, 15.3], [2.674, 3.973, 19.164], [5.73, 0.618, 17.604], [9.467, 6.481, 13.461], [2.27, 6.49, 16.988], [9.958, 7.644, 19.383], [1.9, 9.909, 15.486], [9.585, 4.629, 13.81], [0.568, 4.118, 13.133], [9.389, 0.839, 15.567], [2.844, 4.977, 16.238], [4.156, 2.501, 17.274], [1.702, 6.217, 18.644], [1.955, 7.58, 13.82], [8.095, 3.007, 17.015], [4.34, 9.555, 20.809], [9.418, 4.211, 17.069]]}, "structure_after_r2SCAN": {"cell_angstrom": [10.5, 10.5, 30.0], "elements": "Si O O O O O O Si O Si O O Si O Si Si O O O O O O O Si O Si Si Si O Si O O Si O Si O O O Si Si O O O O O O Si Si O O O O O O Si Si O O O O O Si Si O O O O Si O Si O Si O Hf Hf O Hf Hf Hf O O Hf Hf O O Hf Hf O Hf O O O O O O O Hf O Hf Hf O O O Hf O O O O O O Hf O O Hf O O O Hf O O O Hf O O O Hf O Hf O O O O O O O Hf Hf O Hf Hf O O O O W O W Al O O O O O W O Al O W O O Al O O O O O O O O Al", "tags": "00010101010100010110011010101001110000010110100111100011001011001011111012222121222122121121212221111221221122111111122222211221112121211221211111111111111111111111111111", "positions_angstrom": [[4.192, 7.309, 6.464], [10.113, 2.678, 7.14], [5.676, 0.878, 5.342], [3.153, 4.363, 12.837], [7.445, 2.252, 6.848], [2.987, 9.982, 11.121], [2.158, 2.069, 6.619], [4.618, 9.665, 11.186], [2.629, 6.923, 6.237], [1.772, 4.079, 12.011], [1.363, 6.406, 8.565], [1.347, 8.042, 10.55], [7.486, 5.762, 8.799], [6.693, 7.176, 8.686], [5.198, 10.013, 6.162], [9.041, 0.189, 9.845], [8.448, 8.192, 6.598], [7.466, 4.976, 10.185], [9.741, 6.55, 10.688], [10.499, 6.681, 6.197], [5.989, 3.708, 5.475], [4.137, 3.183, 10.051], [0.172, 10.386, 10.118], [3.377, 1.341, 7.415], [4.966, 8.575, 12.378], [1.363, 6.176, 6.937], [7.065, 0.974, 11.87], [5.959, 2.256, 6.225], [3.543, 7.346, 16.912], [1.162, 3.162, 7.301], [6.44, 9.789, 7.183], [7.252, 7.079, 11.908], [0.87, 6.534, 10.136], [8.294, 0.094, 11.288], [8.837, 1.728, 7.445], [5.156, 6.067, 6.105], [8.263, 9.516, 9.001], [6.666, 4.734, 7.845], [5.213, 7.354, 9.302], [8.688, 6.306, 11.897], [4.788, 8.552, 5.558], [5.792, 4.106, 12.158], [4.996, 6.496, 10.656], [4.737, 2.256, 7.325], [5.566, 0.45, 11.55], [1.644, 3.34, 8.856], [6.424, 5.077, 6.251], [7.149, 3.955, 11.391], [9.635, 8.672, 14.528], [1.834, 2.648, 11.241], [7.315, 1.09, 13.486], [8.926, 6.031, 8.115], [8.643, 1.626, 9.053], [3.774, 10.405, 6.831], [4.688, 4.604, 13.207], [5.583, 7.102, 12.09], [4.245, 7.67, 8.062], [7.83, 5.786, 5.75], [5.182, 8.92, 9.887], [1.404, 4.589, 6.614], [8.819, 3.108, 14.435], [0.746, 8.022, 19.697], [8.938, 6.659, 6.605], [8.978, 0.225, 6.833], [7.393, 2.413, 11.211], [2.813, 1.052, 8.912], [1.545, 5.366, 10.998], [2.747, 2.558, 9.812], [4.942, 3.845, 14.611], [1.394, 9.608, 10.919], [5.021, 6.196, 13.297], [8.029, 9.513, 7.391], [6.004, 7.173, 18.637], [9.387, 1.309, 23.888], [4.139, 9.142, 22.787], [0.64, 7.703, 24.312], [5.888, 1.307, 23.889], [0.758, 2.769, 18.824], [9.387, 6.558, 23.887], [0.339, 3.381, 17.021], [2.389, 8.026, 22.495], [7.637, 9.145, 22.79], [2.389, 6.555, 23.884], [0.804, 7.146, 15.829], [0.635, 5.263, 24.254], [0.638, 3.892, 22.786], [9.42, 5.632, 20.171], [7.633, 5.265, 24.26], [2.304, 0.12, 20.09], [0.778, 1.337, 20.486], [7.639, 2.457, 24.314], [9.386, 2.096, 18.998], [5.888, 2.778, 22.499], [3.946, 6.628, 19.863], [7.639, 7.707, 24.315], [4.138, 7.704, 24.313], [7.637, 3.895, 22.788], [7.166, 7.253, 14.639], [7.866, 8.29, 18.856], [5.948, 0.275, 20.248], [7.542, 9.425, 20.683], [2.388, 2.775, 22.493], [4.136, 2.454, 24.313], [4.341, 8.298, 18.619], [7.633, 0.016, 24.263], [9.376, 0.056, 22.303], [3.989, 1.357, 20.121], [5.881, 4.266, 18.709], [0.641, 2.454, 24.312], [2.384, 0.051, 22.302], [2.435, 5.324, 20.197], [8.402, 7.66, 16.919], [4.212, 4.203, 20.686], [2.558, 0.705, 16.403], [9.213, 5.319, 15.505], [0.473, 9.342, 20.656], [8.933, 4.705, 18.428], [0.639, 9.142, 22.786], [9.387, 8.03, 22.499], [5.883, 0.055, 22.303], [0.635, 0.013, 24.256], [4.138, 3.893, 22.786], [2.385, 5.301, 22.301], [6.115, 9.632, 18.489], [7.682, 4.246, 20.634], [5.888, 6.555, 23.888], [5.882, 5.304, 22.301], [5.915, 5.702, 20.117], [5.999, 1.641, 18.569], [0.947, 6.738, 20.678], [4.139, 0.012, 24.258], [2.075, 8.698, 18.981], [5.889, 8.028, 22.499], [7.52, 1.532, 20.512], [9.376, 5.305, 22.302], [4.336, 2.945, 18.903], [9.315, 0.473, 20.223], [9.388, 2.78, 22.499], [2.388, 1.306, 23.886], [7.611, 2.997, 18.95], [4.138, 5.262, 24.257], [9.005, 9.923, 18.64], [7.728, 6.748, 20.316], [0.544, 4.18, 20.486], [0.945, 8.767, 14.031], [4.048, 10.092, 17.252], [8.74, 7.168, 15.232], [3.577, 3.258, 15.459], [8.389, 4.662, 12.296], [0.856, 9.773, 12.531], [2.562, 1.948, 14.969], [6.559, 0.748, 15.955], [1.804, 1.058, 18.239], [7.994, 1.633, 15.149], [2.548, 3.791, 18.833], [5.598, 0.441, 17.299], [9.469, 6.443, 13.352], [2.128, 6.298, 16.652], [9.837, 7.469, 19.086], [1.88, 9.668, 15.276], [9.579, 4.546, 13.727], [0.601, 4.114, 13.12], [9.331, 0.648, 15.504], [2.694, 4.768, 15.947], [4.037, 2.318, 16.972], [1.547, 6.031, 18.308], [1.848, 7.44, 13.488], [7.939, 2.87, 16.816], [4.224, 9.359, 20.475], [9.273, 4.057, 16.76]]}, "run_times": ["melt and quench of 2 cells with the learned potential PET-MAD, 64 runs (170 atoms): 2,884 to 5,459 s each on 4 vCPUs (AMD EPYC).", "r²SCAN relaxation, 127 runs (170 atoms): 126 to 1,342 s each on 16 vCPUs (AMD EPYC, Intel Xeon).", "HSE06 single point, 4 runs (170 atoms): 478 to 1,537 s each on 16 vCPUs (AMD EPYC, Intel Xeon)."]}